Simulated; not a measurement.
{"formula": "C7H4OCl2", "space_group": "P2_1", "property": "spin–orbit splittings at the band edges", "method": {"name": "r²SCAN with spin–orbit coupling", "program": "dft", "known_error": "In our tests on 11 semiconductors with no atom heavier than tellurium, r²SCAN's split-off energies were typically 5% under the measured ones (in Carrier and Wei, arXiv:cond-mat/0403409), while its gaps are usually too narrow, and its spin splittings have had only one test against measurement (Sakano et al., arXiv:1205.3005)."}, "notes": ["The bands, and so the gap, were made self-consistent with spin–orbit coupling, with no atom moved.", "Coordinates of k are in the reciprocal axes of the conventional cell.", "The remaining notes are on the crystal's structure and ground state.", "In a crystal of molecules, the gap in r²SCAN+rVV10 was typically 35 to 45% narrower than by G₀W₀ in our tests."], "values": {"r²SCAN_gap_without_the_coupling_eV": 2.8, "r²SCAN_gap_with_the_coupling_eV": 2.8, "valence_top_at": "Γ", "conduction_bottom_at": "zone-boundary point k = (0, 0, 0.5)", "valence_spin_splitting_meV": 0, "valence_spin_splitting_coefficient_α_eV_Å": "under 0.05", "conduction_spin_splitting_meV": 0, "conduction_spin_splitting_coefficient_α_eV_Å": "under 0.05"}, "structure": {"cell": {"a": 3.729, "b": 14.838, "c": 6.103, "beta": 92.79}, "sites": [["C", "2a", 0.0373, 0, 0.3896], ["C", "2a", 0.1154, 0.8383, 0.2999], ["C", "2a", 0.1552, 0.9289, 0.2431], ["C", "2a", 0.2208, 0.7715, 0.1587], ["C", "2a", 0.3012, 0.9523, 0.0448], ["C", "2a", 0.363, 0.7958, 0.9583], ["C", "2a", 0.4032, 0.8858, 0.9015], ["H", "2a", 0.0001, 0.8207, 0.4538], ["H", "2a", 0.0946, 0.0697, 0.336], ["H", "2a", 0.3318, 0.0228, 1.0012], ["H", "2a", 0.5193, 0.903, 0.7479], ["O", "2a", 0.1175, 0.4865, 0.4425], ["Cl", "2a", 0.1752, 0.66, 0.2313], ["Cl", "2a", 0.4925, 0.7145, 0.7767]], "relaxed_in": "r²SCAN+rVV10", "starting_structure": "a measured one from the Crystallography Open Database"}, "ground_state": {"method": "r²SCAN+rVV10", "program": "dft", "energy_above_hull_meV_per_atom": 280, "magnetic_order": "none"}, "notes_on_the_results": {"notes": ["Without the coupling, neither edge is a threefold level that lies clear of the other bands, so no split-off energy is given.", "Spins at the valence edge: the band's two branches lie within 1 meV of each other. Near Γ they have no splitting that is linear in k, or one with a coefficient under 0.05 eV Å. The fit gives about 0.005, which is too small to be resolved here.", "Spins at the conduction edge: the band's two branches lie within 1 meV of each other. Near the zone-boundary point k = (0, 0, 0.5) they have no splitting that is linear in k, or one with a coefficient under 0.05 eV Å."]}, "run_times": {"this_property": ["r²SCAN single point (28 atoms, 30 k-points): 17 s on 4 vCPUs (AMD EPYC).", "r²SCAN single point (28 atoms, 120 k-points): 13 s on 16 vCPUs (AMD EPYC).", "r²SCAN single point with band energies, 3 runs (28 atoms, 30 k-points): from 10 s (bands at 21 k-points) to 12 s (bands at 20 k-points) on 16 vCPUs (AMD EPYC), summing to 34 s.", "r²SCAN+SOC single point with band energies (28 atoms, 30 k-points, with a search for the band edges over many further k-points): 70 s on 16 vCPUs (AMD EPYC).", "Together these used 32 vCPU-minutes."]}}